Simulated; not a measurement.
{"formula": "Mg3Ti9O20", "space_group": "P1", "property": "a calculation that gave no result", "of": {"calculation": "a search for hops in a learned potential", "settings": {"ion": "O", "by": "interstitial"}}, "method": {"name": "a search for hops in a learned potential, for the crystal as relaxed in r²SCAN+U (U = 1.4 eV on Ti)", "program": "UPET 0.3.1, and the DFT code"}, "notes": ["The remaining notes are on the crystal's structure and ground state.", "r²SCAN+U can choose the wrong magnetic order, or give one to a crystal that really has none.", "A U can give moments to a compound with one d electron that really has none, as it does the metal SrVO₃, and VO₂, whose ions really pair.", "With a U, an order of the d orbitals can distort a crystal far more than it really does."], "caution": "The crystal's structure or ground state is in some doubt; see the notes after the results.", "structure": {"cell": {"a": 7.464, "b": 10.467, "c": 10.699, "alpha": 97.25, "beta": 105.42, "gamma": 109.82}, "sites": [["Mg", "1a", 0, 0, 0], ["Mg", "1a", 0.0007, 0.4993, 0.9992], ["Mg", "1a", 0.4435, 0.3324, 0.5002], ["Mg", "1a", 0.4464, 0.8339, 0.5004], ["Mg", "1a", 0.5001, 0.2495, 0.0013], ["Mg", "1a", 0.502, 0.7504, 0.0006], ["Ti", "1a", 0.0738, 0.2095, 0.8181], ["Ti", "1a", 0.0762, 0.7061, 0.8194], ["Ti", "1a", 0.1909, 0.0347, 0.3139], ["Ti", "1a", 0.1907, 0.5324, 0.314], ["Ti", "1a", 0.2556, 0.2972, 0.1835], ["Ti", "1a", 0.2569, 0.8005, 0.1849], ["Ti", "1a", 0.3756, 0.6269, 0.6867], ["Ti", "1a", 0.3783, 0.1263, 0.6864], ["Ti", "1a", 0.5697, 0.4558, 0.8144], ["Ti", "1a", 0.5749, 0.958, 0.8182], ["Ti", "1a", 0.6856, 0.7823, 0.3123], ["Ti", "1a", 0.6867, 0.285, 0.3163], ["Ti", "1a", 0.7551, 0.0503, 0.1828], ["Ti", "1a", 0.7576, 0.5464, 0.1807], ["Ti", "1a", 0.8704, 0.3765, 0.6842], ["Ti", "1a", 0.8737, 0.8768, 0.6881], ["Ti", "1a", 0.9443, 0.0793, 0.5003], ["Ti", "1a", 0.9494, 0.5853, 0.5002], ["O", "1a", 0.0068, 0.8526, 0.862], ["O", "1a", 0.008, 0.3519, 0.8653], ["O", "1a", 0.0335, 0.1341, 0.1865], ["O", "1a", 0.0362, 0.6366, 0.1852], ["O", "1a", 0.0966, 0.0381, 0.684], ["O", "1a", 0.1014, 0.5479, 0.6836], ["O", "1a", 0.1425, 0.9217, 0.1361], ["O", "1a", 0.1444, 0.4226, 0.1375], ["O", "1a", 0.2068, 0.6889, 0.9975], ["O", "1a", 0.2091, 0.1892, 0.0027], ["O", "1a", 0.2311, 0.1392, 0.4998], ["O", "1a", 0.2405, 0.6451, 0.5007], ["O", "1a", 0.2995, 0.409, 0.3633], ["O", "1a", 0.3056, 0.9108, 0.3617], ["O", "1a", 0.3488, 0.7932, 0.8132], ["O", "1a", 0.3496, 0.2922, 0.8162], ["O", "1a", 0.403, 0.1967, 0.3157], ["O", "1a", 0.4124, 0.6981, 0.314], ["O", "1a", 0.4364, 0.4777, 0.638], ["O", "1a", 0.4448, 0.9802, 0.6381], ["O", "1a", 0.5065, 0.6039, 0.8635], ["O", "1a", 0.507, 0.1038, 0.8638], ["O", "1a", 0.5343, 0.8821, 0.1861], ["O", "1a", 0.5365, 0.3869, 0.1892], ["O", "1a", 0.5868, 0.2887, 0.684], ["O", "1a", 0.5991, 0.7918, 0.6875], ["O", "1a", 0.6438, 0.1699, 0.1354], ["O", "1a", 0.6445, 0.6713, 0.1384], ["O", "1a", 0.7074, 0.9381, 0.999], ["O", "1a", 0.7088, 0.4402, 0.002], ["O", "1a", 0.7372, 0.4045, 0.5003], ["O", "1a", 0.7403, 0.892, 0.5004], ["O", "1a", 0.8048, 0.1548, 0.3649], ["O", "1a", 0.8063, 0.6622, 0.3662], ["O", "1a", 0.8465, 0.5417, 0.8122], ["O", "1a", 0.8496, 0.0398, 0.8135], ["O", "1a", 0.9116, 0.9459, 0.3164], ["O", "1a", 0.9189, 0.4567, 0.3168], ["O", "1a", 0.9384, 0.7285, 0.6341], ["O", "1a", 0.9427, 0.2235, 0.636]], "relaxed_in": "r²SCAN+U (U = 1.4 eV on Ti)", "starting_structure": "a calculated one from the Materials Project"}, "ground_state": {"method": "r²SCAN+U", "program": "dft", "energy_above_hull_meV_per_atom": 0, "magnetic_order": "ferrimagnetic", "kind_of_order_is_decided_in_this_method": false}, "notes_on_the_results": {"notes": ["No barrier is given for interstitial O, since the search in the learned potential failed to reach the saddle of a hop that may decide the barrier. So DFT had no sound path to calculate. The search ran in the learned potential PET-OMat, in a supercell of 128 atoms that repeats every 10.6 Å, with the crystal's lattice held. The interstitial and its saddles were then relaxed again in a cell of 256 atoms (14.6 Å), whose energies are given. The potential has no notion of charge. The interstitial can rest in several forms. Form A is at (0.97, 0.38, 0.50), with 3 Ti at 1.97 to 2.07 Å and 5 O at 2.30 to 2.49 Å. Form B, which is as low, is at (0.97, 0.88, 0.50), with 3 Ti at 1.97 to 2.07 Å and 5 O at 2.30 to 2.49 Å. Form C, which is 0.05 eV higher, is at (0.71, 0.68, 0.50), with 3 Ti at 2.03 Å, 1 Mg at 2.97 Å, 5 O at 2.35 to 2.65 Å and 1 more O at 2.91 Å. Form D, which is 0.05 eV higher, is at (0.71, 0.18, 0.50), with 3 Ti at 2.03 Å, 1 Mg at 2.97 Å, 5 O at 2.35 to 2.65 Å and 1 more O at 2.91 Å. Form E, which is 0.09 eV higher, is a pair of O atoms 2.36 Å apart that share one O33 site. Form F, which is 0.09 eV higher, is a pair of O atoms 2.37 Å apart that share one O34 site. Form G, which is 0.12 eV higher, is a pair of O atoms 2.35 Å apart that share one O34 site. Form H, which is 0.12 eV higher, is a pair of O atoms 2.39 Å apart that share one O33 site. Form I, which is 0.13 eV higher, is a pair of O atoms 2.36 Å apart that share one O39 site. Form J, which is 0.13 eV higher, is a pair of O atoms 2.38 Å apart that share one O40 site. Form R, which is 0.33 eV higher, is at (0.45, 0.09, 0.50), with 2 Ti at 1.91 Å, 2 Mg at 2.59 to 2.62 Å and 5 O at 2.35 to 2.51 Å. Form V, which is 0.37 eV higher, is at (0.98, 0.26, 0.00), with 2 Ti at 1.92 Å, 1 Mg at 2.40 Å and 5 O at 2.38 to 2.62 Å. Form K is 0.22 eV higher, L is 0.22 eV higher, M is 0.22 eV higher, N is 0.22 eV higher, O is 0.25 eV higher, P is 0.25 eV higher, Q is 0.33 eV higher, S is 0.37 eV higher, T is 0.37 eV higher, U is 0.37 eV higher, W is 0.36 eV higher, X is 0.36 eV higher, Y is 0.36 eV higher, Z is 0.36 eV higher, A′ is 0.40 eV higher and B′ is 0.40 eV higher. Energies are counted from the interstitial's lowest form. The interstitial's lowest hops are one from form C to form F, in which 2 atoms move, but not in step, by 0.87 and 0.77 Å, with its saddle at 0.17 eV; one from form D to form E, in which 2 atoms move, but not in step, by 0.88 and 0.76 Å, at 0.17 eV; one from form E to form H, in which 2 atoms move together, by 1.10 and 1.08 Å, at 0.20 eV; one from form F to form G, in which 2 atoms move together, by 1.09 and 1.05 Å, at 0.20 eV; one from form C to form I, in which 2 atoms move together, by 1.67 and 1.49 Å, at 0.21 eV. Of 280 candidate hops, 109 were followed to a saddle. The search dropped 28 of the 280 beforehand, for lying over about 5 eV halfway or for sliding to another resting place. As the potential relaxes them, without DFT, the hops that it followed to a saddle cross the crystal along b at 0.33 eV, which is at best an upper limit. That figure doesn't count as a value. Halfway along, and roughly relaxed by the potential in the smaller cell, 2 hops whose saddles weren't reached lie at 0.28 eV and 0.28 eV. The search broke down there, so that is no result. Their bands had their highest images at 10.06 eV and 12.95 eV when given up, which is no result either. Every barrier, place, length and energy here, but the perfect crystal's, comes from structures that the learned potential relaxed and DFT didn't. Fixed settings of the search for hops, unless a run says otherwise: BFGS relaxes the defect's forms to 0.015 eV/Å or for 150 steps, whichever comes first. Each hop is first relaxed halfway along, in up to 5 of the roomiest ways past the atoms in between. Only hops that may bear on a barrier, and a few more, get a band, by one of those ways. Another way gets one only if its middle lies below that band's top, so a lower way can be missed. A band starts with 5 to 9 images between its ends, and has springs of 1 eV/Å² and the improved tangent. FIRE moves it to 0.3 eV/Å or for 25 steps, and then, with its top image climbing and looser limits for the others, to 0.04 eV/Å or for 80 steps. A band that passes a resting place is split there. A top image that hasn't settled is then moved on its own, by BFGS. A hop is given up if its ends relax to other places, if over 0.12 eV/Å is left on its top image, or if an atom jumps over 2.2 Å between images. In a larger cell BFGS relaxes each form and saddle to 0.01 eV/Å or for 110 steps, with a saddle kept from moving along its unstable mode, or along its band if none is found. It counts as lost there if its fastest atom's distance to one of its 4 nearest neighbours changes by over 0.3 Å. Any band still running 120 minutes into the search is stopped, and so is any relaxation at 180 minutes. Fixed settings of the denser bands in PET-OMat: up to 12 hops that still have no saddle, and may decide the easiest path or the barrier that was asked for, get such bands from two starts, and keep the lower. Those have 7 to 35 images between their ends, whatever number the run has set, and springs of 5 eV/Å². FIRE moves them whole for up to 250 steps, and only then do their top images climb, by BFGS. They are given up 220 minutes into the search, and in this potential the search's other two limits on time are 180 minutes longer than usual. Within one search, any second potential only recalculates the energies, with no atom moved, and its figures aren't given here.", "The remaining notes are on the crystal's structure and ground state.", "The crystal's relaxation began in space group Cm with 32 atoms in the primitive cell, and didn't keep that symmetry.", "Against the structure on which the magnetic orders were first compared, the lowest one's relaxation shifts atoms by up to 0.10 Å."]}, "run_times": {"this_calculation": ["The learned potential PET-OMat, relaxations and nudged elastic bands for an interstitial's hops, then single points of the smaller cell in MACE-MPA-0 (129 atoms, at least 109 paths, minima and saddles relaxed again with 257 atoms): 5.3 h on 16 vCPUs (AMD EPYC)."]}}